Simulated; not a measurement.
{"material": "amorphous SiO₂/largely crystalline HfO₂ with an oxide layer of 75% Nb and 25% Lu", "family": "dipole layers between amorphous silica and largely crystalline hafnia", "design": {"dopant": "Lu", "codopant": "Nb", "share": 75}, "added_cations_1e14_per_cm2": {"Lu": 1.81, "Nb": 5.44}, "method": "Learned potentials made this structure. NEP89 quenched the two films, and PET-MAD relaxed them, and then, with every mass set to 25 u, melted the middle of the stack at 5000 K, held it at 3200 K for 4.5 ps, cooled it to 1400 K in 9 ps and then to 100 K, and relaxed it. r²SCAN at 500 eV (PAW, Γ point, dipole correction) then relaxed it for up to 12 steps, towards 0.12 eV/Å. Atoms tagged 0 stayed where the potentials put them, and those tagged 2 moved as one body. The undoped stacks' and crystalline oxides' values were calculated beforehand in the DFT code, with the same PAW files. A threshold shift is the vacuum step of a blank, which is the same stack with a layer of HfO₂, less this stack's.", "check_against_measurements": "This method missed its check: for six elements, differences between mean shifts were 0.32 V off, where 0.25 was allowed and predicting no change gives 0.44. That supports a large change's direction, and not its size. The other quantities are unchecked. No measured shift was compared for Lu. No measured shift was compared for Nb.", "limits": "There is no silicon channel, gate metal or fixed charge, and the layer was put at the interface by hand. The potentials have no explicit long-range electrostatics. PET-MAD's energies favour large dipoles more than r²SCAN's do, so it probably exaggerates differences between layers. The slab's free faces can set its gap. The melt's height is fixed by an assumed volume for each oxide, which the added thickness mostly repeats.", "note": "This is one small glass. Its step scatters from glass to glass by 0.6 to 1.2 V, depending on the layer, so only the mean of many is a prediction. A state's shares are as the DFT code divides it among the atoms, and another division would give other shares.", "zero_of_the_shifts": "The blank only adds HfO₂ to HfO₂, which should shift nothing, yet its vacuum step lies 0.26 ± 0.05 V from that of the stack with no layer, for an unknown cause. So the zero of these shifts is unsure by about that much, and those from the blank were mostly more negative than the measured ones. This layer's mean shift is negative from the blank and positive from the stack with no layer, so the calculation doesn't show which way it moves a threshold.", "threshold_shift_of_all_cells_V": {"mean": -0.07, "standard_error": 0.066, "cells": 128, "mean_from_the_stack_with_no_layer": 0.194}, "r2SCAN": {"vacuum_step_hafnia_less_silica_eV": -1.409, "slab_gap_eV": 2.673, "highest_filled_state_shares": {"O": 0.93, "Si": 0.0, "Hf": 0.06, "Lu": 0.0, "Nb": 0.01}, "lowest_empty_state_shares": {"O": 0.31, "Si": 0.01, "Hf": 0.05, "Lu": 0.0, "Nb": 0.62}, "threshold_shift_V": -0.486, "largest_force_left_eV_per_angstrom": 0.086, "dopants": {"Lu": {"effective_coordination_number": 4.91, "oxygen_bond_angstrom": 2.207, "share_of_its_oxygens_on_Si": 0.64, "share_of_its_oxygens_on_Hf": 0.45}, "Nb": {"effective_coordination_number": 5.1, "oxygen_bond_angstrom": 1.951, "share_of_its_oxygens_on_Si": 0.3, "share_of_its_oxygens_on_Hf": 0.77}}, "Si_O_Si_bridges": 40, "oxygens_on_one_Si": 16, "O_O_bonds": 0}, "structure_from_the_learned_potentials": {"cell_angstrom": [10.5, 10.5, 30.0], "elements": "O O O O Si Si O Si Si Si Si O O Si O O O O Si O O O Si O O O Si Si O Si Si Si Si O O O O Si O O O Si O Si O O O O Si O O O O O O Si Si O Si O O O O O Si O O O O Si O O Hf O O O O O O O O O O O O O O Hf O Hf O Hf O O Hf O O O O O Hf Hf O Hf O O O O O Hf O Hf Hf Hf O Hf O Hf O Hf O O O O O O Hf Hf Hf O Hf O O O Hf Hf Hf O O O O Hf Hf O O O O O O Lu Nb O O Nb Lu O O O O Nb O O Nb Nb O O O O Nb O", "tags": "11100110101111110100100100100100010101110111101110000011010011101010010111211112112221122211221212112121222222211222121212121112221211212112111211111111111111111111111111", "positions_angstrom": [[1.398, 6.188, 11.077], [3.638, 8.292, 13.612], [6.173, 6.89, 13.681], [1.158, 9.436, 7.475], [10.282, 9.322, 8.281], [10.333, 6.477, 14.651], [6.347, 10.165, 14.228], [3.871, 9.848, 6.789], [1.47, 2.467, 12.107], [7.702, 5.45, 6.741], [3.922, 0.128, 9.673], [6.45, 5.292, 11.548], [1.545, 3.568, 10.963], [10.37, 9.04, 13.646], [1.27, 1.501, 15.651], [0.695, 2.982, 13.45], [6.388, 6.367, 6.542], [2.641, 10.442, 10.657], [8.786, 3.986, 9.134], [4.925, 8.612, 6.619], [10.17, 4.597, 9.627], [4.45, 1.598, 9.111], [5.206, 7.167, 7.302], [0.613, 1.214, 11.523], [5.641, 7.363, 8.867], [8.546, 9.056, 5.701], [5.918, 6.639, 15.27], [4.771, 2.083, 7.598], [7.656, 3.997, 6.006], [1.2, 4.916, 10.153], [1.164, 9.407, 5.863], [3.706, 4.853, 8.198], [9.131, 0.048, 6.104], [5.036, 4.749, 9.246], [3.899, 6.18, 7.262], [7.561, 3.547, 10.146], [9.299, 10.493, 7.734], [0.912, 2.966, 15.041], [10.021, 3.158, 15.908], [5.331, 2.495, 13.573], [9.624, 7.906, 7.821], [1.058, 10.234, 11.041], [3.25, 9.163, 16.351], [7.885, 10.052, 14.822], [5.145, 9.724, 10.285], [0.422, 7.996, 5.455], [3.784, 4.665, 12.825], [6.881, 7.903, 11.211], [6.055, 4.17, 10.422], [3.931, 3.467, 7.366], [6.352, 2.299, 7.465], [4.395, 0.877, 6.554], [0.125, 0.099, 5.398], [2.744, 9.601, 5.604], [9.053, 10.023, 13.704], [4.29, 3.169, 12.526], [9.46, 7.758, 6.185], [0.812, 9.27, 12.334], [7.792, 2.586, 6.812], [8.871, 6.288, 5.965], [2.025, 4.057, 15.475], [8.009, 0.969, 15.631], [4.302, 4.835, 18.19], [8.246, 1.367, 5.822], [5.54, 8.158, 10.281], [8.867, 2.793, 8.023], [3.012, 2.14, 12.459], [2.251, 5.004, 8.896], [7.91, 5.144, 8.346], [6.097, 6.74, 12.081], [3.472, 9.816, 8.377], [0.157, 9.608, 9.836], [5.973, 1.794, 15.208], [8.927, 0.674, 18.786], [1.499, 9.477, 24.6], [2.59, 6.273, 17.067], [5.498, 8.063, 15.96], [8.586, 2.219, 20.83], [7.264, 6.174, 16.046], [6.741, 5.979, 24.602], [4.346, 2.715, 16.141], [2.35, 5.042, 19.91], [1.813, 7.726, 22.783], [9.557, 9.482, 24.55], [9.553, 5.986, 24.557], [3.268, 2.491, 20.856], [3.684, 0.075, 18.607], [5.594, 0.729, 24.171], [4.344, 4.236, 22.59], [8.186, 5.982, 23.08], [3.119, 9.798, 20.992], [5.98, 7.534, 20.573], [4.344, 0.729, 22.584], [7.069, 4.231, 22.787], [1.742, 3.09, 19.55], [7.068, 0.73, 22.786], [4.5, 7.841, 18.95], [4.3, 5.989, 24.548], [4.701, 5.958, 20.507], [1.855, 7.904, 18.791], [5.598, 4.23, 24.174], [7.144, 2.112, 19.212], [7.068, 7.731, 22.789], [5.009, 3.861, 20.362], [1.817, 0.729, 22.782], [9.596, 0.73, 22.596], [9.555, 2.48, 24.551], [6.742, 9.481, 24.602], [1.814, 4.233, 22.777], [2.932, 9.478, 23.066], [4.3, 9.482, 24.539], [4.744, 0.67, 20.487], [3.02, 0.92, 16.685], [0.351, 0.728, 24.177], [9.595, 4.233, 22.597], [5.593, 7.73, 24.175], [6.948, 7.963, 18.491], [0.352, 4.229, 24.178], [5.212, 0.295, 16.476], [0.349, 7.728, 24.181], [9.363, 5.187, 14.74], [1.498, 5.975, 24.601], [0.356, 9.384, 20.718], [1.498, 2.482, 24.594], [5.147, 2.459, 18.898], [6.331, 0.252, 18.948], [8.977, 4.724, 19.773], [2.934, 5.98, 23.069], [8.184, 9.481, 23.078], [4.301, 2.481, 24.538], [1.886, 9.834, 19.5], [6.742, 2.48, 24.598], [10.232, 7.086, 16.214], [0.908, 1.181, 19.973], [8.186, 2.48, 23.077], [9.627, 7.786, 20.504], [2.933, 2.482, 23.064], [8.412, 9.546, 20.952], [5.984, 2.206, 21.116], [9.596, 7.727, 22.596], [10.383, 3.525, 19.153], [1.424, 8.271, 16.664], [5.378, 9.376, 17.899], [4.343, 7.729, 22.586], [8.198, 2.94, 17.631], [6.977, 4.174, 19.778], [7.876, 6.544, 20.784], [5.663, 9.39, 20.87], [2.418, 2.612, 17.809], [2.716, 6.448, 12.665], [4.445, 9.423, 14.726], [4.629, 7.213, 11.361], [8.107, 8.91, 15.99], [3.197, 6.389, 18.91], [9.821, 1.268, 16.931], [10.357, 6.021, 20.334], [3.604, 0.546, 14.639], [0.74, 9.207, 15.0], [5.156, 3.065, 11.16], [8.388, 7.526, 17.317], [7.006, 3.564, 15.402], [4.744, 5.523, 15.437], [9.602, 0.559, 20.522], [8.397, 4.346, 16.23], [1.388, 6.398, 14.308], [1.17, 10.215, 17.514], [8.701, 5.584, 17.906], [9.678, 7.562, 13.625], [3.6, 4.435, 16.46], [9.621, 8.221, 18.465]]}, "structure_after_r2SCAN": {"cell_angstrom": [10.5, 10.5, 30.0], "elements": "O O O O Si Si O Si Si Si Si O O Si O O O O Si O O O Si O O O Si Si O Si Si Si Si O O O O Si O O O Si O Si O O O O Si O O O O O O Si Si O Si O O O O O Si O O O O Si O O Hf O O O O O O O O O O O O O O Hf O Hf O Hf O O Hf O O O O O Hf Hf O Hf O O O O O Hf O Hf Hf Hf O Hf O Hf O Hf O O O O O O Hf Hf Hf O Hf O O O Hf Hf Hf O O O O Hf Hf O O O O O O Lu Nb O O Nb Lu O O O O Nb O O Nb Nb O O O O Nb O", "tags": "11100110101111110100100100100100010101110111101110000011010011101010010111211112112221122211221212112121222222211222121212121112221211212112111211111111111111111111111111", "positions_angstrom": [[1.413, 6.14, 11.108], [3.754, 8.281, 13.603], [6.276, 6.869, 13.641], [1.158, 9.436, 7.475], [10.282, 9.322, 8.281], [10.455, 6.468, 14.67], [6.47, 10.168, 14.205], [3.871, 9.848, 6.789], [1.507, 2.45, 12.113], [7.702, 5.45, 6.741], [3.933, 0.129, 9.665], [6.481, 5.289, 11.516], [1.557, 3.518, 10.933], [10.472, 9.016, 13.641], [1.402, 1.511, 15.661], [0.764, 2.985, 13.466], [6.388, 6.367, 6.542], [2.662, 10.441, 10.65], [8.786, 3.986, 9.134], [4.925, 8.612, 6.619], [10.172, 4.587, 9.635], [4.45, 1.598, 9.111], [5.206, 7.167, 7.302], [0.646, 1.186, 11.565], [5.641, 7.363, 8.867], [8.546, 9.056, 5.701], [6.041, 6.617, 15.23], [4.771, 2.083, 7.598], [7.656, 3.997, 6.006], [1.209, 4.885, 10.158], [1.164, 9.407, 5.863], [3.706, 4.853, 8.198], [9.131, 0.048, 6.104], [5.034, 4.755, 9.241], [3.899, 6.18, 7.262], [7.56, 3.534, 10.13], [9.299, 10.493, 7.734], [1.012, 2.967, 15.055], [10.124, 3.132, 15.931], [5.396, 2.505, 13.557], [9.624, 7.906, 7.821], [1.086, 10.22, 11.038], [3.4, 9.136, 16.354], [8.0, 10.057, 14.812], [5.161, 9.726, 10.274], [0.422, 7.996, 5.455], [3.823, 4.652, 12.841], [6.913, 7.907, 11.176], [6.061, 4.166, 10.402], [3.931, 3.467, 7.366], [6.352, 2.299, 7.465], [4.395, 0.877, 6.554], [0.125, 0.099, 5.398], [2.744, 9.601, 5.604], [9.158, 10.0, 13.69], [4.328, 3.16, 12.526], [9.46, 7.758, 6.185], [0.89, 9.223, 12.312], [7.792, 2.586, 6.812], [8.871, 6.288, 5.965], [2.113, 4.064, 15.492], [8.134, 0.966, 15.625], [4.433, 4.819, 18.176], [8.246, 1.367, 5.822], [5.562, 8.166, 10.268], [8.867, 2.793, 8.023], [3.052, 2.133, 12.462], [2.251, 5.004, 8.896], [7.91, 5.144, 8.346], [6.152, 6.738, 12.046], [3.472, 9.816, 8.377], [0.168, 9.615, 9.836], [6.066, 1.79, 15.174], [9.024, 0.617, 18.789], [1.639, 9.415, 24.58], [2.735, 6.252, 17.062], [5.617, 8.038, 15.916], [8.722, 2.171, 20.823], [7.404, 6.159, 15.984], [6.882, 5.917, 24.583], [4.446, 2.697, 16.114], [2.472, 5.001, 19.904], [1.954, 7.665, 22.763], [9.697, 9.42, 24.53], [9.693, 5.924, 24.538], [3.384, 2.433, 20.836], [3.782, 0.042, 18.584], [5.734, 0.667, 24.151], [4.484, 4.174, 22.57], [8.326, 5.92, 23.061], [3.235, 9.734, 20.968], [6.081, 7.514, 20.611], [4.484, 0.667, 22.565], [7.209, 4.169, 22.767], [1.857, 3.048, 19.541], [7.208, 0.668, 22.767], [4.601, 7.836, 19.002], [4.44, 5.927, 24.528], [4.817, 5.916, 20.506], [1.964, 7.853, 18.77], [5.738, 4.169, 24.155], [7.251, 2.045, 19.202], [7.208, 7.669, 22.769], [5.147, 3.813, 20.346], [1.957, 0.667, 22.763], [9.736, 0.668, 22.577], [9.696, 2.418, 24.532], [6.883, 9.419, 24.583], [1.954, 4.171, 22.757], [3.072, 9.416, 23.047], [4.441, 9.42, 24.52], [4.852, 0.604, 20.471], [3.14, 0.92, 16.678], [0.491, 0.667, 24.158], [9.735, 4.171, 22.578], [5.733, 7.668, 24.155], [7.028, 7.916, 18.433], [0.492, 4.168, 24.158], [5.339, 0.282, 16.455], [0.489, 7.666, 24.161], [9.531, 5.151, 14.755], [1.638, 5.913, 24.581], [0.478, 9.325, 20.694], [1.638, 2.42, 24.574], [5.278, 2.43, 18.867], [6.418, 0.186, 18.918], [9.089, 4.66, 19.713], [3.074, 5.918, 23.05], [8.324, 9.419, 23.059], [4.441, 2.419, 24.519], [2.002, 9.776, 19.478], [6.882, 2.418, 24.579], [10.333, 7.088, 16.22], [1.02, 1.128, 19.929], [8.326, 2.418, 23.057], [9.75, 7.714, 20.478], [3.073, 2.42, 23.045], [8.546, 9.483, 20.938], [6.103, 2.129, 21.089], [9.736, 7.665, 22.577], [10.51, 3.474, 19.087], [1.562, 8.233, 16.621], [5.469, 9.335, 17.856], [4.483, 7.667, 22.567], [8.313, 2.927, 17.651], [7.094, 4.12, 19.793], [7.994, 6.51, 20.739], [5.827, 9.372, 20.912], [2.563, 2.619, 17.812], [2.786, 6.456, 12.649], [4.561, 9.417, 14.708], [4.668, 7.205, 11.351], [8.214, 8.913, 15.976], [3.327, 6.355, 18.919], [9.933, 1.242, 16.958], [10.467, 5.942, 20.314], [3.722, 0.542, 14.635], [0.853, 9.204, 14.983], [5.16, 3.069, 11.143], [8.48, 7.511, 17.286], [7.123, 3.534, 15.394], [4.886, 5.488, 15.43], [9.728, 0.497, 20.516], [8.517, 4.322, 16.222], [1.526, 6.449, 14.368], [1.284, 10.167, 17.49], [8.799, 5.549, 17.866], [9.791, 7.53, 13.628], [3.715, 4.424, 16.454], [9.709, 8.174, 18.463]]}, "run_times": ["melt and quench of 2 cells with the learned potential PET-MAD, 64 runs (170 atoms): 2,197 to 5,024 s each on 4 vCPUs (AMD EPYC, Intel Xeon).", "r²SCAN relaxation, 128 runs (170 atoms): 110 to 1,292 s each on 16 vCPUs (AMD EPYC, Intel Xeon).", "HSE06 single point, 4 runs (170 atoms): 473 to 808 s each on 16 vCPUs (AMD EPYC, Intel Xeon)."]}